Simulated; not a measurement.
{"formula": "VSi2O6", "space_group": "C2/c", "property": "electric field gradients and quadrupole couplings", "method": {"name": "r²SCAN+U (U = 1 eV on V)", "program": "dft", "known_error": "In our tests on 74 crystals, none a known magnet or with a U, 83 quadrupole couplings lay typically 10% from the measured ones, but small ones can be far off, and in four salts with nearly degenerate d orbitals Fe's Mössbauer splittings were mostly 1.6 to 3 times too large."}, "notes": ["The gradients are for atoms at rest. Vzz is the tensor's principal value of largest size. A coupling is the size of eQVzz/h, for the isotope's tabulated quadrupole moment Q (Stone, IAEA, INDC(NDS)-0833, 2021). A site's number counts its element's sites in the structure's order.", "The gradients are those of the magnetic state, whose order, uneven filling of the orbitals or slight distortion can give a site a gradient or an asymmetry that the structure's symmetry forbids. Where it makes a site's atoms differ, the largest is given. An NQR line leaves out the hyperfine field of that order, which would split it.", "The remaining notes are on the crystal's structure and ground state.", "r²SCAN+U can choose the wrong magnetic order, or give one to a crystal that really has none.", "A U can give moments to a compound with one d electron that really has none, as it does the metal SrVO₃, and VO₂, whose ions really pair."], "caution": "The crystal's structure or ground state is in some doubt; see the notes after the results.", "values": {"sites": {"V": {"Vzz_1e21_V_per_m2": 10.1, "asymmetry": 0.33, "Vzz_axis": "along b", "isotope": "51V", "quadrupole_coupling_size_MHz": 12.7, "highest_NQR_line_MHz": 2.7}, "Si": {"Vzz_1e21_V_per_m2": 1.89, "asymmetry": 0.06}, "O1": {"Vzz_1e21_V_per_m2": -5.45, "asymmetry": 0.75, "isotope": "17O", "quadrupole_coupling_size_MHz": 3.38, "highest_NQR_line_MHz": 0.931}, "O2": {"Vzz_1e21_V_per_m2": 6.66, "asymmetry": 0.4, "isotope": "17O", "quadrupole_coupling_size_MHz": 4.12, "highest_NQR_line_MHz": 1.2}, "O3": {"Vzz_1e21_V_per_m2": 8.92, "asymmetry": 0.12, "isotope": "17O", "quadrupole_coupling_size_MHz": 5.52, "highest_NQR_line_MHz": 1.65}}}, "structure": {"cell": {"a": 9.466, "b": 8.678, "c": 5.3, "beta": 110}, "sites": [["V", "4e", 0, 0.1018, 0.25], ["Si", "8f", 0.1999, 0.415, 0.2479], ["O", "8f", 0.1149, 0.0703, 0.6359], ["O", "8f", 0.1366, 0.2407, 0.2214], ["O", "8f", 0.1406, 0.4929, 0.9556]], "relaxed_in": "r²SCAN+U (U = 1 eV on V)", "starting_structure": "a calculated one from the Alexandria database"}, "ground_state": {"method": "r²SCAN+U", "program": "dft", "energy_above_hull_meV_per_atom": 64, "magnetic_order": "ferromagnetic", "kind_of_order_is_decided_in_this_method": false}, "notes_on_the_results": {"notes": ["By Löwdin's projections, V's d orbitals hold 3.07 electrons, and dxy + dx²−y² − (dxz + dyz)/2 − dz² is +0.62, with z along the axis of Vzz. These counts move charge from anions to cations, so they compare only between sites with like neighbours, and to about 0.03 electron. A positive imbalance makes Vzz more positive, but uneven p orbitals, which aren't counted, often outweigh it.", "The remaining notes are on the crystal's structure and ground state.", "The magnetic order is undecided, since the lowest states are too close to rank with confidence.", "The gap depends on the order: in r²SCAN+U and on the same k-points, another state, with opposed spins and no net moment, has a gap that is 0.06 eV wider.", "The electrons with a U may settle in several states, and this is the lowest that a search found in this cell."]}, "run_times": {"this_property": ["r²SCAN+U single point with electric field gradients (18 atoms, 256 k-points, spin-polarised): 23 s on 16 vCPUs (AMD EPYC).", "r²SCAN+U single point (18 atoms, 256 k-points, spin-polarised): 32 s on 16 vCPUs (AMD EPYC).", "Together these used 15 vCPU-minutes."]}}